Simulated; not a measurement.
{"formula": "BaRh2In2", "space_group": "I4/mmm", "property": "plasma frequency and Fermi velocity", "method": {"name": "r²SCAN", "program": "The DFT code and BoltzTraP2 26.3.1", "known_error": "In our tests on 28 metals, its plasma frequencies missed the measured ones by 13% in the median and were mostly too high, most of all in the magnets Fe and FeSn, at 1.7 and 2.6 times the measured."}, "notes": ["BoltzTraP2 interpolated the bands from 399 irreducible k-points. The sums over the Fermi surface are at 300 K, without spin–orbit coupling. The plasma frequency is Drude's, unscreened. All electrons are taken to have one mean free path λ, which isn't calculated. Correlations that make electrons heavier are left out."], "caution": "The crystal's structure or ground state is in some doubt; see the notes after the results.", "structure": {"cell": {"a": 4.717, "c": 10.813}, "sites": [["Ba", "2a", 0, 0, 0], ["Rh", "4d", 0, 0.5, 0.25], ["In", "4e", 0, 0, 0.3591]], "relaxed_in": "r²SCAN", "starting_structure": "a calculated one from the Open Quantum Materials Database"}, "values": {"plasma_frequency_eV": 2.08, "rms_fermi_velocity_1e5_m_per_s": 4.05, "resistivity_times_mean_free_path_1e-16_ohm_m2": 50.6, "lowest_plasma_frequency_eV": 2.06, "highest_plasma_frequency_eV": 2.1, "resistivity_times_mean_free_path_along_best_axis_1e-16_ohm_m2": 47.1, "resistivity_times_mean_free_path_along_worst_axis_1e-16_ohm_m2": 52.6}, "ground_state": {"method": "r²SCAN", "program": "dft", "energy_above_hull_meV_per_atom": 36, "magnetic_order": "none"}, "notes_on_the_results": {"notes": ["The plasma frequency is 2.10 eV in the ab plane and 2.06 along c, with a root mean square of 2.08. On their own k-mesh, these sums have 0.24 states per eV and atom at the Fermi level.", "The resistivity times λ is 52.6 × 10⁻¹⁶ Ω m² in the ab plane and 47.1 along c, with a harmonic mean of 50.6.", "The remaining notes are on the crystal's structure and ground state.", "Another structure of this formula, one from Alexandria in space group Fddd, lies 26 meV per atom below the crystal."]}, "run_times": {"this_property": ["r²SCAN single point with band energies, 4 runs (5 atoms, 400 k-points): from 15 s (bands at 66 k-points) to 43 s (bands at 320 k-points) on 4 vCPUs (Intel Xeon), summing to 2.0 min.", "r²SCAN single point with band energies (5 atoms, 400 k-points, bands at 399 k-points): 10 s on 16 vCPUs (Intel Xeon).", "BoltzTraP2, band interpolation and Boltzmann transport, 3 runs (5 atoms, 5 bands): from 6 s (66 irreducible k-points) to 6 s (399 irreducible k-points) on 4 vCPUs (AMD EPYC), summing to 18 s.", "Together these used 12 vCPU-minutes."]}}